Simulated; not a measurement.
{"material": "Pmmn Cu₃Al(001) on P-3m1 PtSe₂(0001)", "family": "joints between two conductors", "design": {"substrate": "PtSe2", "film": "Cu3Al", "fit": 1}, "method": "One abrupt interface between two stoichiometric slabs in vacuum, at 0 K, with the film strained to the substrate. Indices are on the axes of each space group's standard setting. Each crystal was relaxed beforehand in r²SCAN+rVV10 in VASP. The learned potential PET-MAD ranked its faces and endings, and with D3 chose the arrangement, and but for magnetic metals and some other magnets set the film's thinning and inner displacements and each slab's far face, which DFT holds as they are. r²SCAN+rVV10 in our DFT code (PAW, 480 eV, dipole correction) relaxed up to 6 Å on each side of the interface, and the same atoms of each slab alone, for up to three pairs of endings. The values are those of the pair with the highest work of separation less the cost of its two cuts, which is the potential's less what the bare slabs gain in DFT.", "check_against_measurements": {"summary": "The works were compared with published values for 30 pairs. The 6 pairs of solid elements, whose values rest on estimated surface energies, were 0.27 J/m² off (root mean square), but the 24 of a metal on a carbide, nitride or boride, mostly measured as liquid drops and then raised by 28% (the median by which the solid metals' calculated surface energies exceed their liquids' measured surface tensions), were 1.3 J/m² too high on average, and their differences hardly beat predicting none (1.15 against 1.26 J/m²). The work functions of 41 faces, nearly all of elements, were 0.31 eV off, and 0.11 eV too low on average. Works between other compounds, and the distance, are unchecked. About a fifth of the library was added after this comparison: most of its magnets, ordered alloys and semimetals, every crystal of over 24 atoms, and those with Pr, Nd or a noble gas.", "properties": {"work of separation": {"bar": "missed, with an error in a change of 1.18 J/m², against a bar of 0.45 and 1.44 for predicting no change", "least_change_taken_as_resolved": "1.45 J/m²"}, "contact potential": {"bar": "missed, with an error in a change of 0.41 eV, against a bar of 0.30 and 0.82 for predicting no change", "least_change_taken_as_resolved": "0.45 eV"}}}, "warnings": ["Nothing tests how far the two crystals would react in time, or whether this interface could be grown. Other faces, endings or oxygen contents can give very different values."], "caution": "Some of these results are doubtful; see the notes after them.", "substrate": {"formula": "PtSe2", "space_group": "P-3m1", "lattice_lengths_A": [3.73, 3.73, 5.346], "face": "(0001)", "cells_in_the_ending": 1, "outer_planes_before_relaxing": "Se, Pt at 1.3 Å, Se at 2.6 Å", "on_the_relaxed_bare_face": "each element's outermost atom lies at a depth of 0.0 Å for Se and 1.3 Å for Pt", "bare_work_function_eV": 4.95}, "film": {"formula": "Cu3Al", "space_group": "Pmmn", "lattice_lengths_A": [4.175, 5.096, 4.498], "face": "(001)", "cells_in_the_ending": 1, "outer_planes_before_relaxing": "Cu₂, CuAl at 0.8 Å, CuAl at 2.3 Å", "on_the_relaxed_bare_face": "each element's outermost atom lies at a depth of 0.0 Å for Cu and 0.6 Å for Al", "note": "The lattice lengths are the unstrained crystal's, and the bare levels the strained film's.", "bare_work_function_eV": 4.77}, "fit": "4 cells of Cu₃Al(001) on 7 of PtSe₂(0001), with [2-10] along [5-4-10], in 84.4 Å² and 159 atoms; the film is strained by +2.4% and −3.2% in the plane and +0.8% along its normal", "values": {"work_of_separation_J_per_m2": 0.93, "shortest_distance_across_A": 2.3, "contact_potential_eV": -0.18}, "standard_errors": {"contact_potential_eV": 0.17}, "definitions": {"work_of_separation_J_per_m2": "The energy to part the interface into two relaxed slabs, with the film still strained.", "shortest_distance_across_A": "The shortest distance between an atom of the substrate and one of the film.", "contact_potential_eV": "The film's work function less the substrate's, on the bare faces that join.", "standard_errors": "Rough allowances for tied endings, a field in a slab, charge in r²SCAN's bands or a semimetal's gap on the k-mesh. They aren't statistical, and leave out the method's own error."}, "search": ["the learned potential PET-MAD, with D3's dispersion, relaxed 32 placings of 2 pairs of endings, and has a work of separation of 1.30 J/m² for this one", "PtSe₂ ends, before relaxing and in one cell of its face, in Se, Pt at 1.3 Å, Se at 2.6 Å", "Cu₃Al ends, before relaxing and in one cell of its face, in Cu₂, CuAl at 0.8 Å, CuAl at 2.3 Å"], "other_endings": ["in the same DFT with Cu₃Al ending in CuAl, Cu₂ at 0.8 Å, Cu₂ at 2.2 Å, which ranks 0.14 J/m² behind: contact potential −0.45 eV and work of separation 0.82 J/m², with a bare work function of 4.49 eV for Cu₃Al and Cu–Se nearest across (its joined cell's furthest atom, of Se, moved 0.26 Å)"], "bonding": "shortest distance across 2.30 Å (Cu–Se, the film's atom first); contacts within 1.17 times their covalent radii and 0.7 Å of both atoms' shortest: Cu–Se 14.2 per nm² at 2.30–2.86 Å", "structure": {"cell_A": [[-1.865, 9.692, 0.0], [-7.461, -6.461, 0.0], [0.0, 0.0, 40.32]], "symbols": "Se Pt Se Se Pt Se Se Pt Se Se Pt Se Se Pt Se Se Pt Se Se Pt Se Se Pt Se Se Pt Se Se Pt Se Se Pt Se Se Pt Se Se Pt Se Se Pt Se Se Pt Se Se Pt Se Se Pt Se Se Pt Se Se Pt Se Se Pt Se Se Pt Se Cu Cu Cu Al Al Cu Cu Cu Cu Cu Cu Al Al Cu Cu Cu Cu Cu Cu Al Al Cu Cu Cu Cu Cu Cu Al Al Cu Cu Cu Cu Cu Cu Al Al Cu Cu Cu Cu Cu Cu Al Al Cu Cu Cu Cu Cu Cu Al Al Cu Cu Cu Cu Cu Cu Al Al Cu Cu Cu Cu Cu Cu Al Al Cu Cu Cu Cu Cu Cu Al Al Cu Cu Cu Cu Cu Cu Al Al Cu Cu Cu Cu Cu Cu Al Al Cu Cu Cu", "substrate_atoms": 63, "positions_from_the_learned_potential_A": [[-3.72, -2.15, 6.66], [-5.59, -3.23, 7.97], [-5.59, -1.08, 9.26], [-3.73, -2.15, 11.96], [-5.6, -3.23, 13.26], [-5.6, -1.08, 14.56], [-3.73, -2.16, 17.15], [-5.61, -3.21, 18.46], [-5.61, -1.04, 19.67], [-5.59, 1.08, 6.66], [-7.46, -0.0, 7.97], [-7.46, 2.15, 9.26], [-5.6, 1.08, 11.96], [-7.46, -0.0, 13.26], [-7.46, 2.15, 14.56], [-5.6, 1.09, 17.14], [-7.48, 0.01, 18.44], [-7.49, 2.18, 19.73], [-1.86, 1.08, 6.66], [-3.72, -0.0, 7.97], [-3.73, 2.15, 9.26], [-1.87, 1.08, 11.96], [-3.73, -0.0, 13.26], [-3.73, 2.15, 14.56], [-1.85, 1.09, 17.18], [-3.73, -0.0, 18.43], [-3.73, 2.12, 19.81], [-3.72, 4.31, 6.66], [-5.59, 3.23, 7.97], [-5.59, 5.38, 9.26], [-3.73, 4.31, 11.96], [-5.6, 3.23, 13.26], [-5.6, 5.38, 14.56], [-3.72, 4.28, 17.18], [-5.6, 3.23, 18.45], [-5.63, 5.37, 19.75], [-7.46, 4.31, 6.66], [-9.32, 3.23, 7.97], [-7.46, -4.31, 9.26], [-7.46, 4.31, 11.96], [0.0, 0.0, 13.26], [-7.46, -4.31, 14.56], [-7.48, 4.33, 17.18], [-0.01, 0.01, 18.45], [-7.46, -4.28, 19.92], [-7.46, -2.15, 6.66], [-1.86, 3.23, 7.97], [-1.86, 5.38, 9.26], [-7.46, -2.15, 11.96], [-1.87, 3.23, 13.26], [-1.87, 5.38, 14.56], [-7.5, -2.17, 17.21], [-1.87, 3.22, 18.51], [-1.86, 5.41, 19.9], [-1.86, 7.54, 6.66], [-3.72, 6.46, 7.97], [-1.86, -1.08, 9.26], [-1.87, 7.54, 11.96], [-3.73, 6.46, 13.26], [-1.87, -1.08, 14.56], [-1.88, 7.53, 17.17], [-3.73, 6.45, 18.46], [-1.82, -1.09, 19.8], [-4.16, -2.46, 33.65], [-2.28, -0.84, 33.66], [-6.49, -1.65, 33.03], [-4.62, -0.04, 33.12], [-5.09, -3.26, 31.5], [-3.22, -1.65, 31.48], [-5.55, -0.84, 30.76], [-3.69, 0.77, 30.76], [-4.15, -2.45, 29.3], [-2.29, -0.84, 29.3], [-6.49, -1.65, 28.53], [-4.62, -0.03, 28.51], [-5.09, -3.26, 27.1], [-3.22, -1.65, 27.08], [-5.56, -0.84, 26.3], [-3.68, 0.77, 26.29], [-4.15, -2.46, 24.88], [-2.27, -0.84, 24.86], [-6.49, -1.65, 24.11], [-4.61, -0.04, 24.09], [-5.09, -3.26, 22.65], [-3.22, -1.65, 22.62], [-5.55, -0.86, 21.97], [-3.69, 0.78, 21.88], [-0.43, 0.77, 33.65], [-6.01, -4.07, 33.66], [-2.76, 1.58, 33.03], [-0.89, 3.19, 33.12], [-1.36, -0.03, 31.5], [-6.95, -4.88, 31.48], [-1.82, 2.39, 30.76], [-7.42, -2.46, 30.76], [-0.42, 0.78, 29.3], [-6.02, -4.07, 29.3], [-2.76, 1.58, 28.53], [-0.89, 3.2, 28.51], [-1.36, -0.03, 27.1], [-6.95, -4.88, 27.08], [-1.83, 2.39, 26.28], [-7.42, -2.45, 26.28], [-0.43, 0.79, 24.85], [-6.04, -4.07, 24.85], [-2.75, 1.58, 24.07], [-0.91, 3.21, 24.05], [-1.35, -0.04, 22.58], [-6.93, -4.9, 22.54], [-1.8, 2.36, 21.84], [-7.4, -2.46, 21.89], [-3.23, 4.0, 33.65], [-1.35, 5.62, 33.66], [-5.55, 4.81, 33.03], [-3.69, 6.43, 33.12], [-4.15, 3.2, 31.5], [-2.29, 4.81, 31.48], [-4.62, 5.62, 30.76], [-2.76, 7.23, 30.76], [-3.22, 4.01, 29.3], [-1.36, 5.62, 29.3], [-5.55, 4.81, 28.53], [-3.69, 6.43, 28.51], [-4.15, 3.2, 27.1], [-2.29, 4.81, 27.08], [-4.61, 5.62, 26.29], [-2.75, 7.23, 26.27], [-3.21, 4.01, 24.86], [-1.37, 5.62, 24.85], [-5.55, 4.81, 24.12], [-3.68, 6.42, 24.05], [-4.14, 3.21, 22.6], [-2.29, 4.81, 22.48], [-4.65, 5.62, 21.93], [-2.76, 7.23, 21.82], [-6.96, 0.77, 33.65], [-5.08, 2.39, 33.66], [-1.82, 8.04, 33.03], [-7.42, 3.19, 33.12], [-7.88, -0.03, 31.5], [-6.02, 1.58, 31.48], [-8.35, 2.39, 30.76], [-6.49, 4.0, 30.76], [-6.95, 0.78, 29.3], [-5.09, 2.39, 29.3], [-1.82, 8.04, 28.53], [-7.42, 3.2, 28.51], [-7.88, -0.03, 27.1], [-6.02, 1.58, 27.08], [-8.36, 2.39, 26.28], [-6.49, 4.01, 26.29], [-6.96, 0.78, 24.88], [-5.07, 2.4, 24.87], [-1.83, 8.05, 24.06], [-7.42, 3.21, 24.08], [-7.87, -0.04, 22.64], [-5.99, 1.57, 22.64], [-8.3, 2.35, 21.93], [-6.47, 4.0, 21.88]], "relaxed_positions_A": [[-3.72, -2.15, 6.66], [-5.59, -3.23, 7.97], [-5.59, -1.08, 9.26], [-3.73, -2.15, 11.96], [-5.6, -3.23, 13.26], [-5.6, -1.08, 14.56], [-3.74, -2.17, 17.1], [-5.64, -3.24, 18.42], [-5.64, -1.08, 19.65], [-5.59, 1.08, 6.66], [-7.46, -0.0, 7.97], [-7.46, 2.15, 9.26], [-5.6, 1.08, 11.96], [-7.46, 0.0, 13.26], [-7.46, 2.15, 14.56], [-5.62, 1.08, 17.1], [-7.5, -0.01, 18.4], [-7.52, 2.14, 19.73], [-1.86, 1.08, 6.66], [-3.72, -0.0, 7.97], [-3.73, 2.15, 9.26], [-1.87, 1.08, 11.96], [-3.73, 0.0, 13.26], [-3.73, 2.15, 14.56], [-1.87, 1.09, 17.17], [-3.76, -0.01, 18.39], [-3.76, 2.09, 19.79], [-3.72, 4.31, 6.66], [-5.59, 3.23, 7.97], [-5.59, 5.38, 9.26], [-3.73, 4.31, 11.96], [-5.6, 3.23, 13.26], [-5.6, 5.38, 14.56], [-3.74, 4.28, 17.16], [-5.63, 3.21, 18.43], [-5.66, 5.34, 19.75], [-7.46, 4.31, 6.66], [-9.32, 3.23, 7.97], [-7.46, -4.31, 9.26], [-7.46, 4.31, 11.96], [0.0, 0.0, 13.26], [-7.46, -4.31, 14.56], [-7.51, 4.3, 17.15], [-0.03, -0.01, 18.44], [-7.5, -4.26, 19.93], [-7.46, -2.15, 6.66], [-1.86, 3.23, 7.97], [-1.86, 5.38, 9.26], [-7.46, -2.15, 11.96], [-1.87, 3.23, 13.26], [-1.87, 5.38, 14.56], [-7.53, -2.2, 17.16], [-1.9, 3.21, 18.49], [-1.9, 5.41, 19.87], [-1.86, 7.54, 6.66], [-3.72, 6.46, 7.97], [-1.86, -1.08, 9.26], [-1.87, 7.54, 11.96], [-3.73, 6.46, 13.26], [-1.87, -1.08, 14.56], [-1.92, 7.52, 17.15], [-3.77, 6.44, 18.42], [-1.86, -1.11, 19.8], [-4.14, -2.45, 33.7], [-2.26, -0.83, 33.71], [-6.47, -1.64, 33.08], [-4.6, -0.02, 33.18], [-5.07, -3.25, 31.55], [-3.2, -1.64, 31.53], [-5.53, -0.82, 30.81], [-3.67, 0.78, 30.81], [-4.13, -2.44, 29.35], [-2.27, -0.83, 29.35], [-6.47, -1.64, 28.58], [-4.6, -0.02, 28.56], [-5.07, -3.25, 27.15], [-3.2, -1.64, 27.13], [-5.53, -0.83, 26.32], [-3.66, 0.78, 26.32], [-4.13, -2.44, 24.92], [-2.26, -0.84, 24.89], [-6.47, -1.63, 24.13], [-4.58, -0.03, 24.08], [-5.08, -3.24, 22.7], [-3.21, -1.66, 22.58], [-5.55, -0.85, 21.94], [-3.69, 0.8, 21.89], [-0.41, 0.78, 33.7], [-5.99, -4.06, 33.71], [-2.73, 1.59, 33.08], [-0.87, 3.21, 33.18], [-1.34, -0.02, 31.55], [-6.93, -4.87, 31.53], [-1.8, 2.41, 30.81], [-7.4, -2.45, 30.81], [-0.4, 0.79, 29.35], [-6.0, -4.06, 29.35], [-2.74, 1.59, 28.58], [-0.87, 3.21, 28.56], [-1.34, -0.02, 27.15], [-6.93, -4.87, 27.13], [-1.81, 2.4, 26.31], [-7.4, -2.44, 26.31], [-0.41, 0.8, 24.89], [-6.02, -4.06, 24.9], [-2.74, 1.61, 24.11], [-0.88, 3.22, 24.06], [-1.35, -0.04, 22.65], [-6.92, -4.91, 22.54], [-1.8, 2.35, 21.85], [-7.39, -2.46, 21.89], [-3.2, 4.01, 33.7], [-1.33, 5.64, 33.71], [-5.53, 4.82, 33.08], [-3.67, 6.44, 33.18], [-4.13, 3.21, 31.55], [-2.27, 4.82, 31.53], [-4.59, 5.64, 30.81], [-2.74, 7.24, 30.81], [-3.2, 4.02, 29.35], [-1.34, 5.63, 29.35], [-5.53, 4.82, 28.58], [-3.67, 6.44, 28.56], [-4.13, 3.21, 27.15], [-2.27, 4.83, 27.13], [-4.59, 5.64, 26.32], [-2.73, 7.25, 26.3], [-3.2, 4.03, 24.91], [-1.35, 5.63, 24.88], [-5.54, 4.84, 24.15], [-3.65, 6.44, 24.04], [-4.14, 3.23, 22.69], [-2.28, 4.81, 22.46], [-4.63, 5.62, 21.92], [-2.74, 7.26, 21.81], [-6.93, 0.78, 33.7], [-5.06, 2.4, 33.71], [-1.8, 8.05, 33.08], [-7.4, 3.21, 33.18], [-7.86, -0.02, 31.55], [-6.0, 1.59, 31.53], [-8.33, 2.41, 30.81], [-6.47, 4.01, 30.81], [-6.93, 0.79, 29.35], [-5.07, 2.4, 29.35], [-1.8, 8.06, 28.58], [-7.4, 3.21, 28.56], [-7.86, -0.02, 27.15], [-6.0, 1.6, 27.13], [-8.34, 2.4, 26.31], [-6.47, 4.02, 26.32], [-6.93, 0.79, 24.92], [-5.06, 2.4, 24.91], [-1.8, 8.06, 24.08], [-7.39, 3.22, 24.09], [-7.86, -0.04, 22.67], [-5.98, 1.57, 22.64], [-8.29, 2.35, 21.93], [-6.48, 4.03, 21.89]], "largest_force_eV_per_A": 0.038}, "notes_on_the_results": {"warnings": ["PtSe₂ has few states at its Fermi level, which its faces, strain or doping can therefore move, and it's calculated without spin–orbit coupling. On this k-mesh its slab shows a gap of 0.35 eV, within which that level is unsure, and the standard errors allow half of it.", "The calculated cell of PtSe₂ differs in shape from its measured one by over 5%, so the fit and the strains may not be the real crystal's."]}, "run_times": ["structure search with the learned potential PET-MAD and D3 (159 atoms): 181 s on 16 vCPUs (AMD EPYC).", "r²SCAN+rVV10 relaxation of a slab in our DFT code, 5 runs (63 to 159 atoms): 68 to 758 s each on 16 vCPUs (Intel Xeon).", "r²SCAN+rVV10 single point of a slab in our DFT code, 2 runs (159 atoms): 533 to 721 s each on 60 vCPUs (Intel Xeon).", "r²SCAN+rVV10 single point of a slab in our DFT code, 3 runs (63 to 96 atoms): 200 to 405 s each on 16 vCPUs (Intel Xeon)."]}